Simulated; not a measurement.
{"formula": "K2TeSe2", "space_group": "Cmc2_1", "property": "refractive index and optical absorption", "method": {"name": "r²SCAN+rVV10 by independent particles, moved to HSE06's gap, without excitons, local fields, phonons or spin–orbit coupling", "program": "dft", "known_error": "In our tests on 54 crystals with direct gaps over 1.2 eV, it missed the refractive index measured below the gap by 3% on average, while Abbe numbers were about a quarter too high, and absorption near the edge was often only half the measured."}, "notes": ["Local fields, which are strong in a molecule or a molecular ion, would lower the index most along its bonds, and can halve the birefringence. If p, d or f levels of Te form a band edge, spin–orbit coupling mixes them, which can brighten a weak or forbidden transition, though not one that parity forbids, and can shrink the spread between polarisations.", "The onsets share the error of HSE06's gap. In our tests on 150 semiconductors to which it gave 1 to 4 eV, HSE06 missed the measured gap by 0.3 eV on average, and was up to about 1 eV too narrow in ionic ones.", "Coordinates of k are in the reciprocal axes of the conventional cell.", "The remaining notes are on the crystal's structure and ground state.", "Without spin–orbit coupling, a narrow gap in r²SCAN+rVV10 of a compound of Sb, Te, Hg or Tl can be too wide as well as too narrow."], "caution": "Some of these results are doubtful; see the notes after them.", "structure": {"cell": {"a": 7.807, "b": 10.419, "c": 7.697}, "sites": [["K", "4a", 0, 0.0802, 0], ["K", "4a", 0, 0.3983, 0.1975], ["Te", "4a", 0, 0.2773, 0.6326], ["Se", "8b", 0.2519, 0.1556, 0.3388]], "relaxed_in": "r²SCAN+rVV10", "starting_structure": "a calculated one, made by putting other elements into a structure from the Materials Project or the Crystallography Open Database and relaxing it with the learned potential PET-OMat"}, "values": {"refractive_index_at_long_wavelengths": 2.72, "electronic_permittivity": 7.59, "refractive_index_at_589_nm": 3.19, "refractive_index_at_589_nm_by_polarisation": {"along a": 3.99, "along b": 2.31, "along c": 3.27}, "birefringence_at_long_wavelengths": 1.092, "birefringence_at_589_nm": 1.686, "abbe_number": null, "onset_of_direct_absorption_at_1_per_μm_eV": 1.47, "onset_above_band_gap_eV": 0.19, "onset_of_direct_absorption_at_10_per_μm_eV": 1.82, "direct_absorption_at_589_nm_per_μm": 18, "efficiency_of_an_ideal_solar_cell_0.5_μm_thick_by_direct_absorption_percent": 26.9}, "ground_state": {"method": "r²SCAN+rVV10", "program": "dft", "energy_above_hull_meV_per_atom": 0, "magnetic_order": "none"}, "notes_on_the_results": {"notes": ["Every transition is moved up by 0.38 eV, which makes the least direct gap 1.47 eV, as in HSE06. The band gap in HSE06 is 1.28 eV, and without phonons nothing is absorbed between the two.", "The transition across r²SCAN+rVV10's least direct gap, at a point near k = (0, 1, 0.11), is weak: its Kane energy 2|p|²/m is 0.85 eV, as a mean over polarisations (0.00 along a, 0.00 along b and 2.6 along c). The first transition at that point whose mean Kane energy is 1 eV or more lies 0.51 eV higher.", "Some polarisation reaches 1 per μm at 1.47 eV, and at 2.10 eV all of them do, a spread of 0.62 eV. By axis, it is first reached at 1.48 eV along a, 2.10 eV along b and 1.47 eV along c.", "Up to 8 eV, the mean ε₂, smoothed by 0.1 eV, has 5 peaks, of which the lowest in energy and the most prominent are 8.7 at 2.6 eV, 4.5 at 4.5 eV, 4.1 at 5.2 eV and 6.1 at 6.5 eV.", "Light of 589 nm lies above the direct gap, so the index there is the real part of a complex one, which we haven't tested and which can change fast with the wavelength. The mean index doesn't rise from 656 nm to 486, where it is 3.30 and 3.20, so it has no Abbe number.", "The mean indices, the absorption, its onsets and the efficiency are from n and k averaged over the three principal polarisations, whose permittivities are the eigenvalues of the complex tensor. The electronic permittivity is the mean of those eigenvalues in the static limit, and so needn't be the mean index squared. At 589 nm the three polarisations have indices of 2.31, 3.27 and 3.99, and coefficients 4πk/λ of 1.1, 19 and 32 per μm. Where the polarisations differ much, a real film or powder can be far from their mean, depending on its grains' size and orientation.", "Sunlight (AM1.5G) offers 36.3 mA/cm² above the band gap of 1.28 eV, of which a film 500 nm thick on a mirror, with no reflection at its front, absorbs 29.8 by direct transitions. With only the radiative loss of a perfect absorber with that gap, a film's efficiency would be 26.9%.", "Spin–orbit coupling, which is left out, narrows the least direct gap by 0.08 eV, and may move the onsets by as much."]}, "run_times": {"this_property": ["HSE06 single point with band energies (10 atoms, 48 k-points, bands at 5 k-points): 65 s on 16 vCPUs (AMD EPYC).", "r²SCAN+rVV10 single point with independent-particle optics (10 atoms, 128 k-points, 64-point k-mesh for the optics, 121 bands, k·p interpolation between the k-points): 56 s on 4 vCPUs (Intel Xeon).", "r²SCAN+rVV10 single point with independent-particle optics (10 atoms, 128 k-points, 1 k-point for the optics, 17 empty bands): 37 s on 4 vCPUs (Intel Xeon).", "Together these used 24 vCPU-minutes."]}}